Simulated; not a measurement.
{"formula": "La2PtZn3Al4", "space_group": "P-4m2", "property": "optical response and colour of a metal", "method": {"name": "r²SCAN", "program": "dft", "known_error": "In our tests on 21 metals, its reflectance near 633 nm missed the measured one by 4 percentage points in the median, but by 19 to 28 in copper, TiN and AuAl₂, and in an earlier test by 38 in VN."}, "notes": ["The spectrum is that of independent particles, without local fields or spin–orbit coupling. The free electrons' damping isn't calculated, but taken as 0.1 eV. The transitions between bands are smeared by 0.1 eV, and their lifetimes, which would smooth peaks and dips, are left out.", "A reflectance is a flat surface's at normal incidence, and the colour is that of its mirror reflection in daylight. They and ε are means over polarisations. The film is free-standing and has that mean ε, and the sunlight is AM1.5G. The sphere is far smaller than the wavelength, and a value for a range is a mean over photon energy.", "r²SCAN misplaces the f levels of La, so the transitions from or to them are unreliable.", "The lowest plasmon is taken as the first energy at which ε₁ rises through zero with an ε₂ under 2, or under 5 if that zero is sharp. The strongest peak of energy loss can lie far higher. Over 8 eV ε₁ often grazes zero, so the plasmon can be many eV wide, and another zero could have counted. Its energy hasn't been tested against measurement."], "structure": {"cell": {"a": 4.312, "c": 10.65}, "sites": [["La", "2g", 0, 0.5, 0.2459], ["Pt", "1a", 0, 0, 0], ["Zn", "1b", 0.5, 0.5, 0], ["Zn", "2g", 0, 0.5, 0.6373], ["Al", "1c", 0.5, 0.5, 0.5], ["Al", "1d", 0, 0, 0.5], ["Al", "2g", 0, 0.5, 0.877]], "relaxed_in": "r²SCAN", "starting_structure": "a calculated one from the Alexandria database"}, "values": {"unscreened_plasma_energy_of_free_electrons_eV": 4.47, "least_unscreened_plasma_energy_over_polarisations_eV": 4.14, "polarisation_of_plasmon_and_onset": "across c", "lowest_plasmon_eV": 13.21, "interband_onset_eV": null, "reflectance_percent": {"450 nm": 53, "550 nm": 56, "633 nm": 57, "650 nm": 56}, "permittivity_at_633_nm": {"ε1": -2.2, "ε2": 23}, "interband_ε2": {"0.5 eV": 64, "0.75 eV": 32, "1 eV": 25, "1.25 eV": 21, "1.5 eV": 25, "2 eV": 23, "3 eV": 12, "5 eV": 8.2}, "plasmonic_quality_−ε1/ε2_at_633_nm": 0.09, "colour_CIELAB": {"L*": 80, "a*": -1, "b*": 3, "C*": 3}, "sunlight_absorbed_by_an_opaque_piece_percent": 40, "daylight_through_a_10_nm_film_percent": 22, "width_of_hyperbolic_range_eV": 0.0, "absorption_of_a_small_sphere_in_water_um2_per_um3": {"400 to 700 nm": 16, "700 to 1350 nm": 6.0}, "mean_interband_ε2_from_800_to_2500_nm": 29}, "ground_state": {"method": "r²SCAN", "program": "dft", "energy_above_hull_meV_per_atom": 48, "magnetic_order": "none"}, "notes_on_the_results": {"notes": ["The free electrons' plasma energy is 4.47 eV (4.6 across c and 4.1 along c). The plasmon is given for light polarised across c, where the crystal conducts best. That polarisation's ε₁ first rises through zero at 1.27 eV, but with an ε₂ of 23 that is too damped to count as a plasmon. The lowest zero that is sharp, or has little loss, is the plasmon at 13.21 eV.", "For light polarised across c, the ε₂ of the transitions between bands is already over 1 at 0.3 eV, the lowest energy that is looked at, so no onset is given. A clear window, in which it stays under 1 just above the plasmon, is looked for only where the plasmon lies under 5 eV.", "At 633 nm, by axis, ε is −3.3 + 28i across c and −0.06 + 15i along c. Depending on the polarisation, it reflects 61% across c and 49% along c, a contrast of 12 points.", "The absorption of a small sphere of it in water has no strong, clear peak between 0.5 and 5 eV, but rises to 65 μm² per μm³ by 5 eV. The sphere's plasmon needs ε₁ near −3.5 and a small ε₂.", "From 3.24 eV to 3.65 eV, ε₁ is negative for one polarisation and positive for another, and that is the widest of several such stretches. But to count as hyperbolic it has to be larger in size than ε₂ in both, and no such range is 0.05 eV wide. Within that stretch it comes nearest at 3.48 eV, where ε is −2.1 + 11i across c and 1.8 + 12i along c."]}, "run_times": {"this_property": ["r²SCAN single point with independent-particle optics (10 atoms, 294 k-points, 147-point k-mesh for the optics, 133 bands, k·p interpolation between the k-points): 78 s on 4 vCPUs (AMD EPYC)."]}}